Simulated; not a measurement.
{"formula": "SrBiCuS3", "space_group": "P2_1/m", "property": "band gap", "method": {"name": "HSE06, without phonons or spin–orbit coupling, but for the values that name the coupling", "program": "dft", "known_error": "In our tests on 56 compounds of Tl, Pb or Bi, HSE06 without spin–orbit coupling missed the measured gap by 0.5 eV on average, and was usually too wide."}, "notes": ["The change that spin–orbit coupling makes to the gap is from HSE06 made self-consistent with it.", "In our tests on 16 gaps under 4 eV, HSE06 with the coupling was 0.2 eV narrower than measured on average, and it can be 1 eV narrower in an ionic crystal.", "Coordinates of k are in the reciprocal axes of the conventional cell.", "The remaining notes are on the crystal's structure and ground state.", "The ground state's two gaps alone don't show whether spin–orbit coupling has inverted the bands."], "caution": "The crystal's structure or ground state is in some doubt; see the notes after the results.", "structure": {"cell": {"a": 8.471, "b": 3.974, "c": 8.665, "beta": 102.6}, "sites": [["Sr", "2e", 0.178, 0.25, 0.2358], ["Bi", "2e", 0.6661, 0.25, 0.1688], ["Cu", "2e", 0.08, 0.25, 0.5825], ["S", "2e", 0.1057, 0.25, 0.8637], ["S", "2e", 0.5728, 0.25, 0.8331], ["S", "2e", 0.7949, 0.25, 0.4936]], "relaxed_in": "r²SCAN", "starting_structure": "a calculated one from the Alexandria database"}, "values": {"band_gap_eV": 1.87, "gap_type": "indirect, but nearly direct", "valence_top_at": "zone-boundary point k = (0, 0, 0.5)", "conduction_bottom_at": "zone-boundary point k = (0.5, 0, −0.5)", "least_direct_gap_eV": 1.88, "least_direct_gap_at": "zone-boundary point k = (0.5, 0, −0.5)", "band_gap_with_spin_orbit_eV": 1.2, "least_direct_gap_with_spin_orbit_eV": 1.21}, "ground_state": {"method": "r²SCAN", "program": "dft", "energy_above_hull_meV_per_atom": 15, "band_gap_eV": 1.19, "band_gap_with_spin_orbit_eV": 0.54, "magnetic_order": "none"}, "notes_on_the_results": {"notes": ["The remaining notes are on the crystal's structure and ground state.", "The crystal lies 15 meV per atom above another structure of this formula, one built by analogy with a form of SrLaCuS₃, in space group Pnma."]}, "run_times": {"this_property": ["HSE06 single point with band energies, 3 runs (12 atoms): from 16 s (18 k-points, bands at 3 k-points) to 26 s (70 k-points, bands at 2 k-points) on 16 vCPUs (AMD EPYC), summing to 64 s.", "HSE06+SOC single point with band energies (12 atoms, 36 k-points, bands at 2 k-points): 75 s on 32 vCPUs (AMD EPYC).", "Together these used 57 vCPU-minutes."]}}